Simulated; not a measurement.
{"formula": "YSc2In3Se6", "space_group": "C2/m", "property": "point defect", "of": {"defect": "Yb on Y's site"}, "method": {"name": "r²SCAN+rVV10 supercell at one k-point, searched from several starting structures in PBEsol, corrected for its size, and set against HSE06's band edges", "program": "VASP 6.6.1, with our DFT code for the band edges and the permittivity, and pydefect 0.10.1 for the correction", "known_error": "Levels of a 4f shell weren't checked against measurement, but in r²SCAN Eu's lay 1.1 and 2.9 eV nearer the valence band, in two crystals, than an empirical model of spectra puts them; formation energies were 0.5 eV off for Schottky and Frenkel pairs, nearly all in halides, and a like calculation of neutral oxygen vacancies was 0.8 eV off."}, "notes": ["Charges from +3 to −1 were calculated, in a supercell of 48 atoms whose images lie 11.2 Å apart. There, at one mean-value k-point, away from Γ, VASP relaxed 15 defect structures with PBEsol, and then, with r²SCAN+rVV10, the best at each charge that the defect held. A relaxation stops, often at its first step in the second functional, once it is predicted to gain under 4 meV more in the first or 8 meV in the second, and that gain is counted. One that runs out of steps may have up to 50 meV left. The size correction (after Kumagai and Oba) uses a static permittivity of 30 to 54 by axis.", "Only the nearest neighbours are listed, so longer bonds may be left out."], "caution": "Some of these results are doubtful; see the notes after them.", "values": {"stable_charges": null, "transition_levels": null, "formation_energy_with_fermi_level_at_valence_band_top_eV": null, "formation_energy_with_fermi_level_in_mid_gap_eV": null}, "structure": {"cell": {"a": 6.879, "b": 11.895, "c": 7.959, "beta": 106.67}, "sites": [["Y", "2a", 0, 0, 0], ["Sc", "4g", 0, 0.3332, 0], ["In", "2d", 0, 0.5, 0.5], ["In", "4h", 0, 0.1625, 0.5], ["Se", "4i", 0.2799, 0, 0.7994], ["Se", "8j", 0.2414, 0.1733, 0.2053]], "relaxed_in": "r²SCAN+rVV10", "starting_structure": "a calculated one from the Alexandria database"}, "ground_state": {"method": "r²SCAN+rVV10", "program": "our DFT code", "energy_above_hull_meV_per_atom": 40, "magnetic_order": "none"}, "notes_on_the_results": {"notes": ["The band edges are HSE06's, by our DFT code, 0.7 eV apart. Aligned by the mean electrostatic potential, HSE06's valence-band top lies 0.09 eV below r²SCAN+rVV10's, and its conduction-band bottom 0.18 eV above r²SCAN+rVV10's, whose gap is 0.46 eV with the supercell's settings. Unless it is said below, a deep level stays put while those edges move, so its depth changes by that edge's shift.", "The defect's levels aren't settled, since at a charge of +3, +1 and −1 a run didn't finish or didn't settle.", "The study goes on without counting those runs of the defect, so none of the numbers below is settled. That leaves no calculated state at a charge of +3 and −1, though one there may be stable. It may lie far lower, so any formation energy below may be far too high, and any charge beyond those that were calculated is a guess. The states that are counted give no level in the gap.", "At a charge of 0, with one unpaired electron and 53% of the atoms' spin on one Yb, it has 6 Se at 2.85 Å, where Y had 6 Se at 2.84 Å.", "Formation energy, not settled: 0.31 eV with the Fermi level in mid-gap (0.31 eV at the valence-band top and 0.31 eV at the conduction-band bottom), under the conditions of growth that favour the defect most, with chemical potentials, counted from the elements at 0 K, of −3.35 eV for Yb and −3.52 eV for Y, in equilibrium with elemental In, solid InSe from the Materials Project, solid Y₂Se₃ from the Materials Project and solid Yb₆YSe₈ (structure by analogy). These energies put the crystal 40 meV per atom above its competing phases of other formulas, so it is taken as level with them, which narrows the chemical potentials' range or fixes them.", "At a charge of +3, +1 and −1 at least one starting structure didn't settle, or rearranged the whole cell, and is left out. Where Yb has a partly filled d or f shell, its levels are less sure, since r²SCAN misplaces such a shell. Spin–orbit coupling is left out, though it is strong in the f shell of Yb.", "The remaining notes are on the crystal's structure and ground state.", "In r²SCAN+rVV10, a gap as narrow as this crystal's is often half the real one, or less."]}, "run_times": {"this_property": ["Our DFT code, r²SCAN single point (12 atoms, 30 k-points): 13 s on 4 vCPUs (AMD EPYC).", "Our DFT code, r²SCAN single point (12 atoms, 160 k-points): 11 s on 16 vCPUs (AMD EPYC).", "Our DFT code, r²SCAN single point with band energies, 2 runs (12 atoms, 84 k-points): 10 s (bands at 36 k-points) and 17 s (bands at 135 k-points) on 16 vCPUs (AMD EPYC).", "Our DFT code, HSE06 single point with band energies (12 atoms, 48 k-points, bands at 4 k-points): 3.6 min on 16 vCPUs (AMD EPYC).", "Our DFT code, r²SCAN single point with band energies (12 atoms, 63 k-points, bands at 4 k-points): 14 s on 4 vCPUs (AMD EPYC).", "Our DFT code, r²SCAN DFPT Γ-point phonons, permittivity and Born charges with their ground state (12 atoms, 84 k-points, 525-point k-mesh for the density and further k-points of its own for the field's response): 5.2 min on 16 vCPUs (AMD EPYC).", "pydefect, finite-size charge corrections, 10 runs: 2 to 3 s each on 4 vCPUs, summing to 25 s.", "Its runs, timed or not, include those on the perfect crystal, and any on an element, but not those behind its hull of competing phases."]}}